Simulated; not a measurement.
{"formula": "Na2SrOsCl8", "space_group": "P2/m", "property": "effective masses", "method": {"name": "r²SCAN+rVV10 without spin–orbit coupling or phonons, as the bare bands' conductivity masses, averaged over each edge's carriers at 300 K", "program": "The DFT code and BoltzTraP2 26.3.1"}, "notes": ["A carrier's mass is the harmonic mean over directions.", "The distance to the next band is the least at one k-point, among the states within 0.1 eV of the edge.", "Spin–orbit coupling on its heavy atoms can change the masses markedly.", "The moments are held in their order, which a real crystal may have lost at 300 K. Another order, even of nearly the same energy, can halve or double a heavy mass.", "Values are capped at 50 mₑ. A heavier mass is only rough, and the interpolation's noise can make it far too light.", "The remaining notes are on the crystal's structure and ground state.", "Without a U, the gap in r²SCAN+rVV10 of a compound with moments on an open d shell can be several times too narrow.", "With spin–orbit coupling a gap in r²SCAN+rVV10 is usually too narrow, so it needn't be nearer the real one than the gap without.", "The magnetic orders were compared without spin–orbit coupling, which is strong on Os, and can change which is lowest.", "r²SCAN+rVV10 can choose the wrong magnetic order, or give one to a crystal that really has none."], "caution": "Some of these results are doubtful; see the notes after them.", "structure": {"cell": {"a": 6.162, "b": 8.193, "c": 6.221, "beta": 90.14}, "sites": [["Na", "2i", 0, 0.2496, 0], ["Sr", "1g", 0.5, 0, 0.5], ["Os", "1h", 0.5, 0.5, 0.5], ["Cl", "2m", 0.2325, 0, 0.855], ["Cl", "2n", 0.2893, 0.5, 0.8066], ["Cl", "4o", 0.2732, 0.2973, 0.3511]], "relaxed_in": "r²SCAN+rVV10", "starting_structure": "a calculated one from the Alexandria database"}, "values": {"electron_mass_mₑ": 48, "electron_masses_by_direction_mₑ": {"at 6° from [10−1]": 24, "along b": "over 50", "at 7° from [101]": "over 50"}, "electron_density_of_states_mass_mₑ": 14, "effective_density_of_conduction_states_at_300_K_per_cm3": 1.3e+21, "distance_to_the_next_conduction_band_of_its_spin_eV": 0.01, "hole_mass_mₑ": 38, "hole_masses_by_direction_mₑ": {"at 9° from [101]": 21, "at 9° from [10−1]": 48, "along b": "over 50"}, "hole_density_of_states_mass_mₑ": 13, "effective_density_of_valence_states_at_300_K_per_cm3": 1.2e+21, "distance_to_the_next_valence_band_of_its_spin_eV": 0.45}, "ground_state": {"method": "r²SCAN+rVV10", "program": "dft", "energy_above_hull_meV_per_atom": 84, "magnetic_order": "antiferromagnetic"}, "notes_on_the_results": {"notes": ["Electrons: 23.9 mₑ at 6° from [10−1], 72 along b and 140 at 7° from [101], with a harmonic mean of 47.8. Their density-of-states mass, with all bands and valleys, is 13.5 mₑ. At the edge's own wavevector, the next band of its spin lies 0.08 eV higher. Among the states within 0.1 eV of the edge, that vertical distance falls to about 0.01 eV.", "Holes: 20.9 mₑ at 9° from [101], 48.1 at 9° from [10−1] and 100 along b, with a harmonic mean of 38.3. Their density-of-states mass, with all bands and valleys, is 13.3 mₑ. At the edge's own wavevector, the next band of its spin lies 0.52 eV lower. Among the states within 0.1 eV of the edge, that vertical distance falls to about 0.45 eV.", "The gap of these bands, 0.72 eV, is well under HSE06's, 1.89, so their edges may be other states than the real ones, or have other shapes.", "The magnetic cell is twice as large as the crystal's primitive cell. That folds the bands, so the next band can be the same one, brought from another wavevector.", "The remaining notes are on the crystal's structure and ground state.", "By the formula's charges, its Os has four 5d electrons, and in an octahedron spin–orbit coupling usually leaves such an ion with no moment (J = 0). So the real crystal may well have no moments on Os, and no order of them. In our tests K₂OsBr₆ and Ba₂YIrO₆ kept their moments even with the coupling, though both are really non-magnetic (Warzanowski et al., doi:10.1103/PhysRevB.108.125120, 2023; and Hammerath et al., arXiv:1707.06027, 2017)."], "on_the_method": {"known_error": "We have no test on magnets or on bands as narrow as its electrons' and holes', whose masses depend strongly on the functional, and whose real carriers often hop as small polarons."}}, "run_times": {"this_property": ["r²SCAN+rVV10 single point with band energies, 4 runs (24 atoms, 75 k-points, spin-polarised): from 43 s (bands at 32 k-points) to 2.1 min (bands at 320 k-points) on 16 vCPUs (Intel Xeon), summing to 5.5 min.", "BoltzTraP2, band interpolation and Boltzmann transport (24 atoms, 8 bands, 46 irreducible k-points): 4 s on 4 vCPUs (Intel Xeon).", "Together these used 89 vCPU-minutes."]}}